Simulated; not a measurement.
{"series": "Selective deposition: a molecule's loss from a layer of each inhibitor on methylated amorphous SiO₂ (a model of SiOCH), with 2.8 Si–CH₃ and 1.4 OH per nm², by heat", "what_changes": "the inhibitor", "about": "These values are gathered from the members' own records, and the series may have further members that aren't given here. A pair of members is compared in the methods that have both. The methods disagree on it if two put it in opposite orders, each by more than any stated margin, and it's otherwise too close to tell if one is within that margin. Signs are counted likewise. A percentage is null where the mean size is within the margin. Agreement between methods doesn't show that they're right.", "quantities": [{"quantity": "the energy of the fastest reaction's top, from the reactants, in eV", "methods_and_checks": ["Each member is the first loss from one small, full layer, of a molecule from its better-held half (or of the nearest pairs, for a disulfide). A molecule's going back as it came is left out of the losses by heat. Which sorts were searched depends on what lies near those molecules, such as a proton of the face's, so a difference between members may be their packings' doing. A lower path, or another reaction altogether, may exist. Plane-wave PAW DFT on slabs in the DFT code. Learned potentials proposed the structures, r²SCAN+rVV10 converged them, and any other method is a single point on those. Energies have no zero-point terms. The fastest of the searched reactions is taken for each member, by transition-state theory at 250 °C and 10 Pa, so its sort can change along the series. No rate can exceed the gas's collisions with a site. A star marks what is bound to the surface, and an amorphous face is one small patch, whose sites may not be typical. A product can fall back until its by-product leaves, or until a further step uses it up, which is assumed to take a second. An H atom that splits off an arriving molecule on a metal is assumed not to return. This method's transition states missed our check against measurements: r²SCAN+rVV10 put 18 of 19, mostly of small molecules on silicon and metals, lower against the gas than experiments do, and was off by 0.38 eV on average (76% of their mean size, or 3.7 decades in a rate at 250 °C), and rev-vdW-DF2 by 0.30 eV (59%). A second check judged r²SCAN+rVV10's mean errors by pass marks that we fixed beforehand. Its measurements are mostly of small molecules, and its desorptions mostly of weakly bound ones, near 200 K. The 55 free-energy barriers to desorption from metals were 22% off, mostly too high, which passes, but is no better than guessing one value for all (rev-vdW-DF2 was 30% off, mostly too low, and misses). Without Au and Ag r²SCAN+rVV10's error is 32%, which would miss. The 31 on bare oxides and graphite were 18% off, which passes (rev-vdW-DF2 was 29% off, and misses). The 20 prefactors of desorption were 1.5 decades off, mostly too high, which only just passes, but is no better than guessing one value for all. The 16 free-energy barriers to a first reaction on metals were 26% off, mostly too low, which misses (rev-vdW-DF2 was 26% off, mostly too low, and misses). The 14 free-energy barriers to a layer's decomposition on metals were 51% off, mostly too high, which misses, and is no better than guessing one value for all (rev-vdW-DF2 was 50% off, and misses). The worst was four times too high, in a perfect layer that left its fragments no free site, and 3 more layers gave no value. The 10 chances that a precursor reacts at a collision were 4.2 decades off, too high in 8, which misses, and is no better than guessing one value for all (rev-vdW-DF2 was 4.0 decades off, too high in 8, and misses). About half of those references are our estimates from the dose that saturates a face, whereas the calculation is for its best site. The 12 chances that H₂ or CH₄ reacts at a collision with a metal were 1.6 decades off, too high in 12, which passes (rev-vdW-DF2 was 1.0 decades off, too high in 10, and passes). The 43 full layers' densities were 27% off, which misses. On metals the outcome was right for 42 of 43 molecules that react on heating, and 18 of 27 that leave whole, which misses. Another 5 of its slowest cases hadn't ended. No rate was checked for a precursor of Mo, Ru or Hf, on a native oxide, or for any precursor on a layer. These are calculated steps on ideal slabs, and no forecast of whether or where a film grows, even where the methods agree. A rule that we built on such steps called 22 of 50 published cases of selective deposition rightly (44%), where always saying “no selectivity” gets 25."], "members": [{"member": "PhCOOH [benzoic acid]", "note": "C₇H₅O₂* + H* → C₆H₆ + CO₂*. Its top is no saddle, but a structure on the way that stands in for one, so it's rough. ", "r²SCAN+rVV10": 3.3, "rev-vdW-DF2": 3.0, "optB88-vdW": 3.0, "HSE06-D3(BJ)": 3.46, "ωB97M-V": 3.33}, {"member": "PhPO₃H₂ [phenylphosphonic acid]", "note": "C₆H₆O₃P* + H* → C₆H₆ + HO₃P*. A stretch of its way has no located saddle, and a higher one may lie there. Its top has no imaginary vibration among the atoms that were moved, so it's very flat, or needs more of the face to move. Bonds other than its own changed too, and the energies include that.", "r²SCAN+rVV10": 3.19, "rev-vdW-DF2": 2.98, "optB88-vdW": 3.04, "HSE06-D3(BJ)": 3.43, "ωB97M-V": 3.43}, {"member": "Si(nBu)(OH)₃ [butyltrihydroxysilane]", "note": "C₄H₁₁O₃Si* + H* → C₄H₁₀ + H₂O₃Si*.", "r²SCAN+rVV10": 2.52, "rev-vdW-DF2": 2.54, "optB88-vdW": 2.61, "HSE06-D3(BJ)": 2.68, "ωB97M-V": 2.66}], "agreement": {"margin": 0.03, "all methods": {"on_each_member's_sign": {"agree": 3, "disagree": 0}, "on_each_pair's_order": {"agree": 2, "disagree": 1}}, "rev-vdW-DF2 against r²SCAN+rVV10": {"on_each_member's_sign": {"agree": 3, "disagree": 0}, "on_each_pair's_order": {"agree": 2, "disagree": 0, "too_close_to_tell": 1}, "mean_difference": -0.163, "mean_absolute_difference_as_percent_of_the_mean_size": 5.9, "mean_absolute_difference_in_changes_between_members_as_percent_of_their_mean_size": 41.0}, "optB88-vdW against r²SCAN+rVV10": {"on_each_member's_sign": {"agree": 3, "disagree": 0}, "on_each_pair's_order": {"agree": 2, "disagree": 1}, "mean_difference": -0.12, "mean_absolute_difference_as_percent_of_the_mean_size": 6.0, "mean_absolute_difference_in_changes_between_members_as_percent_of_their_mean_size": 50.0}, "HSE06-D3(BJ) against r²SCAN+rVV10": {"on_each_member's_sign": {"agree": 3, "disagree": 0}, "on_each_pair's_order": {"agree": 2, "disagree": 0, "too_close_to_tell": 1}, "mean_difference": 0.187, "mean_absolute_difference_as_percent_of_the_mean_size": 6.2, "mean_absolute_difference_in_changes_between_members_as_percent_of_their_mean_size": 10.3}, "ωB97M-V against r²SCAN+rVV10": {"on_each_member's_sign": {"agree": 3, "disagree": 0}, "on_each_pair's_order": {"agree": 2, "disagree": 1}, "mean_difference": 0.137, "mean_absolute_difference_as_percent_of_the_mean_size": 4.6, "mean_absolute_difference_in_changes_between_members_as_percent_of_their_mean_size": 26.9}}}, {"quantity": "the fastest reaction's effective free-energy barrier G at 250 °C, in eV, such that its rate for a site is (kT/h) exp(−G/kT)", "methods_and_checks": ["Each member is the first loss from one small, full layer, of a molecule from its better-held half (or of the nearest pairs, for a disulfide). A molecule's going back as it came is left out of the losses by heat. Which sorts were searched depends on what lies near those molecules, such as a proton of the face's, so a difference between members may be their packings' doing. A lower path, or another reaction altogether, may exist. Plane-wave PAW DFT on slabs in the DFT code. Learned potentials proposed the structures, r²SCAN+rVV10 converged them, and any other method is a single point on those. Energies have no zero-point terms. The fastest of the searched reactions is taken for each member, by transition-state theory at 250 °C and 10 Pa, so its sort can change along the series. No rate can exceed the gas's collisions with a site. A star marks what is bound to the surface, and an amorphous face is one small patch, whose sites may not be typical. A product can fall back until its by-product leaves, or until a further step uses it up, which is assumed to take a second. An H atom that splits off an arriving molecule on a metal is assumed not to return. This method's transition states missed our check against measurements: r²SCAN+rVV10 put 18 of 19, mostly of small molecules on silicon and metals, lower against the gas than experiments do, and was off by 0.38 eV on average (76% of their mean size, or 3.7 decades in a rate at 250 °C), and rev-vdW-DF2 by 0.30 eV (59%). A second check judged r²SCAN+rVV10's mean errors by pass marks that we fixed beforehand. Its measurements are mostly of small molecules, and its desorptions mostly of weakly bound ones, near 200 K. The 55 free-energy barriers to desorption from metals were 22% off, mostly too high, which passes, but is no better than guessing one value for all (rev-vdW-DF2 was 30% off, mostly too low, and misses). Without Au and Ag r²SCAN+rVV10's error is 32%, which would miss. The 31 on bare oxides and graphite were 18% off, which passes (rev-vdW-DF2 was 29% off, and misses). The 20 prefactors of desorption were 1.5 decades off, mostly too high, which only just passes, but is no better than guessing one value for all. The 16 free-energy barriers to a first reaction on metals were 26% off, mostly too low, which misses (rev-vdW-DF2 was 26% off, mostly too low, and misses). The 14 free-energy barriers to a layer's decomposition on metals were 51% off, mostly too high, which misses, and is no better than guessing one value for all (rev-vdW-DF2 was 50% off, and misses). The worst was four times too high, in a perfect layer that left its fragments no free site, and 3 more layers gave no value. The 10 chances that a precursor reacts at a collision were 4.2 decades off, too high in 8, which misses, and is no better than guessing one value for all (rev-vdW-DF2 was 4.0 decades off, too high in 8, and misses). About half of those references are our estimates from the dose that saturates a face, whereas the calculation is for its best site. The 12 chances that H₂ or CH₄ reacts at a collision with a metal were 1.6 decades off, too high in 12, which passes (rev-vdW-DF2 was 1.0 decades off, too high in 10, and passes). The 43 full layers' densities were 27% off, which misses. On metals the outcome was right for 42 of 43 molecules that react on heating, and 18 of 27 that leave whole, which misses. Another 5 of its slowest cases hadn't ended. No rate was checked for a precursor of Mo, Ru or Hf, on a native oxide, or for any precursor on a layer. These are calculated steps on ideal slabs, and no forecast of whether or where a film grows, even where the methods agree. A rule that we built on such steps called 22 of 50 published cases of selective deposition rightly (44%), where always saying “no selectivity” gets 25."], "members": [{"member": "PhCOOH [benzoic acid]", "note": "C₇H₅O₂* + H* → C₆H₆ + CO₂*. Its top is no saddle, but a structure on the way that stands in for one, so it's rough. In r²SCAN+rVV10 that rate is 10^-18.8 s⁻¹. ", "r²SCAN+rVV10": 3.3, "rev-vdW-DF2": 3.0, "optB88-vdW": 3.0, "HSE06-D3(BJ)": 3.46, "ωB97M-V": 3.33}, {"member": "PhPO₃H₂ [phenylphosphonic acid]", "note": "C₆H₆O₃P* + H* → C₆H₆ + HO₃P*. A stretch of its way has no located saddle, and a higher one may lie there. Its top has no imaginary vibration among the atoms that were moved, so it's very flat, or needs more of the face to move. Bonds other than its own changed too, and the energies include that. In r²SCAN+rVV10 that rate is 10^-17.6 s⁻¹.", "r²SCAN+rVV10": 3.19, "rev-vdW-DF2": 2.98, "optB88-vdW": 3.04, "HSE06-D3(BJ)": 3.43, "ωB97M-V": 3.43}, {"member": "Si(nBu)(OH)₃ [butyltrihydroxysilane]", "note": "C₄H₁₁O₃Si* + H* → C₄H₁₀ + H₂O₃Si*. In r²SCAN+rVV10 that rate is 10^-10.3 s⁻¹.", "r²SCAN+rVV10": 2.43, "rev-vdW-DF2": 2.44, "optB88-vdW": 2.51, "HSE06-D3(BJ)": 2.59, "ωB97M-V": 2.56}], "agreement": {"margin": 0.05, "all methods": {"on_each_member's_sign": {"agree": 3, "disagree": 0}, "on_each_pair's_order": {"agree": 2, "disagree": 1}}, "rev-vdW-DF2 against r²SCAN+rVV10": {"on_each_member's_sign": {"agree": 3, "disagree": 0}, "on_each_pair's_order": {"agree": 2, "disagree": 0, "too_close_to_tell": 1}, "mean_difference": -0.167, "mean_absolute_difference_as_percent_of_the_mean_size": 5.8, "mean_absolute_difference_in_changes_between_members_as_percent_of_their_mean_size": 35.6}, "optB88-vdW against r²SCAN+rVV10": {"on_each_member's_sign": {"agree": 3, "disagree": 0}, "on_each_pair's_order": {"agree": 2, "disagree": 0, "too_close_to_tell": 1}, "mean_difference": -0.123, "mean_absolute_difference_as_percent_of_the_mean_size": 5.9, "mean_absolute_difference_in_changes_between_members_as_percent_of_their_mean_size": 43.7}, "HSE06-D3(BJ) against r²SCAN+rVV10": {"on_each_member's_sign": {"agree": 3, "disagree": 0}, "on_each_pair's_order": {"agree": 2, "disagree": 0, "too_close_to_tell": 1}, "mean_difference": 0.187, "mean_absolute_difference_as_percent_of_the_mean_size": 6.3, "mean_absolute_difference_in_changes_between_members_as_percent_of_their_mean_size": 9.2}, "ωB97M-V against r²SCAN+rVV10": {"on_each_member's_sign": {"agree": 3, "disagree": 0}, "on_each_pair's_order": {"agree": 2, "disagree": 1}, "mean_difference": 0.133, "mean_absolute_difference_as_percent_of_the_mean_size": 4.5, "mean_absolute_difference_in_changes_between_members_as_percent_of_their_mean_size": 24.1}}}]}